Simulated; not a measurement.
{"formula": "Pt3In2Sn", "space_group": "Cmcm", "property": "electric field gradients and quadrupole couplings", "method": {"name": "r²SCAN", "program": "dft", "known_error": "These runs use's own PAW data, which differ from the ground state's."}, "notes": ["The gradients are for atoms at rest. Vzz is the tensor's principal value of largest size. A coupling is the size of eQVzz/h, for the isotope's tabulated quadrupole moment Q (Stone, IAEA, INDC(NDS)-0833, 2021). A site's number counts its element's sites in the structure's order.", "Spin–orbit coupling is left out, which can move the gradients at and beside Pt, In and Sn. In our tests it moved some heavy elements' by next to nothing, and Bi's in Bi₂Se₃ by over half."], "caution": "Some of these results are doubtful; see the notes after them.", "structure": {"cell": {"a": 12.384, "b": 7.095, "c": 5.541}, "sites": [["Pt", "4a", 0, 0, 0], ["Pt", "8e", 0.3386, 0, 0], ["In", "8g", 0.1697, 0.1627, 0.25], ["Sn", "4c", 0, 0.6712, 0.25]], "relaxed_in": "r²SCAN", "starting_structure": "a guess, made by putting other elements into another crystal's structure, and relaxing or resizing it with learned potentials"}, "values": {"sites": {"Pt1": {"Vzz_1e21_V_per_m2": -32.6, "asymmetry": 0.17, "Vzz_axis": "along c (towards a neighbouring Pt)"}, "Pt2": {"Vzz_1e21_V_per_m2": -33.0, "asymmetry": 0.09, "Vzz_axis": "along c (towards a neighbouring Pt)"}, "In": {"Vzz_1e21_V_per_m2": 7.38, "asymmetry": 0.59, "isotope": "115In", "quadrupole_coupling_size_MHz": 138, "highest_NQR_line_MHz": 22.3}, "Sn": {"Vzz_1e21_V_per_m2": 6.55, "asymmetry": 0.51}}}, "ground_state": {"method": "r²SCAN", "program": "dft", "energy_above_hull_meV_per_atom": 0, "magnetic_order": "none"}, "notes_on_the_results": {"notes": ["By Löwdin's projections in the DFT code, Pt1's d orbitals hold 9.08 electrons, and dxy + dx²−y² − (dxz + dyz)/2 − dz² is +0.10, with z along the axis of Vzz; Pt2's d orbitals hold 9.08 electrons, and dxy + dx²−y² − (dxz + dyz)/2 − dz² is +0.10, with z along the axis of Vzz. These counts move charge from anions to cations, so they compare only between sites with like neighbours, and to about 0.03 electron. A positive imbalance makes Vzz more positive, but uneven p orbitals, which aren't counted, often outweigh it.", "The gradient at Pt1 and Pt2 is what is left of large parts that cancel.", "At In and Sn, a coarser mesh of k-points may change the gradient by up to a quarter, or by 0.04 × 10²¹ V/m² where it is small.", "We haven't compared a gradient at Pt1 and Pt2 with measurement, so the known error doesn't cover it."]}, "run_times": {"this_property": ["r²SCAN single point with electric field gradients (12 atoms, 864 k-points): 59 s on 4 vCPUs (Intel Xeon).", "r²SCAN single point with electric field gradients on a coarser k-mesh as a check (12 atoms, 360 k-points): 50 s on 4 vCPUs (Intel Xeon).", "r²SCAN single point (12 atoms, 360 k-points): 53 s on 4 vCPUs (AMD EPYC).", "Together these used 11 vCPU-minutes."]}}